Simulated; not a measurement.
{"formula": "MgHgTe2", "space_group": "R3m", "property": "vacancy", "of": {"defect": "Mg vacancy", "charge": 0}, "method": {"name": "r²SCAN+rVV10 supercell, relaxed in a fixed cell", "program": "dft", "known_error": "In 25 pure metals the vacancy's energy was 0.3 eV from the measured one on average and up to 1.1 eV off, and five vacancies other than O's in compounds with a gap were 0.2 to 1.1 eV too low; no alloy or metallic compound was checked, and of magnetic compounds only two oxides, whose O vacancies were 0.3 and 0.9 eV too high."}, "notes": ["It is in a supercell of 64 atoms that repeats every 13.0 Å.", "In the compound the chemical potential of Mg is at most its element's, and wherever it is lower, the vacancy costs less by as much.", "Only the neutral defect was calculated, though in a crystal with a gap a charged one may cost less.", "The values leave out spin–orbit coupling.", "The remaining notes are on the crystal's structure and ground state.", "The ground state's two gaps alone don't show whether spin–orbit coupling has inverted the bands.", "Without spin–orbit coupling, a narrow gap in r²SCAN+rVV10 of a compound of Sb, Te, Hg or Tl can be too wide as well as too narrow.", "With spin–orbit coupling a gap in r²SCAN+rVV10 is usually too narrow, unless the bands are inverted, so it needn't be nearer the real one than the gap without."], "caution": "Some of these results are doubtful; see the notes after them.", "structure": {"cell": {"a": 4.598, "c": 22.305}, "sites": [["Mg", "3a", 0, 0, 0], ["Hg", "3a", 0, 0, 0.4982], ["Te", "3a", 0, 0, 0.371], ["Te", "3a", 0, 0, 0.8747]], "relaxed_in": "r²SCAN+rVV10", "starting_structure": "a calculated one from the Alexandria database"}, "values": {"formation_energy_with_its_atom_put_in_its_element_eV": 3.59, "element_as": "hcp Mg (space group P6_3/mmc)", "change_of_net_moment_muB": 0.0}, "ground_state": {"method": "r²SCAN+rVV10", "program": "dft", "energy_above_hull_meV_per_atom": 11, "magnetic_order": "none"}, "notes_on_the_results": {"notes": ["With no atom moved, it would take 4.10 eV in a run without spin, and perhaps far less with spin.", "Relaxing moves the nearest atoms: 4 Te by 0.18 to 0.73 Å inwards. The only distance that shortens by 0.4 Å or more, to under 3.6 Å, is Te–Te, from 4.50 to 2.81 Å. Further out, 2 Hg move by 0.6 Å.", "The crystal's gap in r²SCAN+rVV10 is 0.63 eV, and the vacancy leaves no level deep in it, and no free electrons or holes.", "A learned potential (PET-OMat) gave DFT its first guess, and found no other low minimum by pushing the atoms around this vacancy. Two further starting structures for DFT had a new bond between two of the vacancy's anions. One of those gave the lowest form. Also relaxed: the same site from its first guess, 0.03 eV higher (its largest move is Te's 0.34 Å); the same site from a starting structure with bonded anions, 0.59 eV higher (its largest move is Te's 0.89 Å and its shortest new contact is Te–Te at 2.81 Å)."]}, "run_times": {"this_property": ["The learned potential PET-OMat, relaxations of a supercell with a vacancy (63 atoms, 1 defect position): 36 s on 16 vCPUs (AMD EPYC).", "r²SCAN+rVV10 relaxation in a fixed cell (63 atoms, 4 k-points, 5 steps): 4 s on one H100 GPU.", "r²SCAN+rVV10 relaxation in a fixed cell, 2 runs (4 k-points): 18 s (63 atoms, 5 steps) and 52 s (64 atoms, 6 steps) on 16 vCPUs.", "r²SCAN+rVV10 relaxation in a fixed cell, 2 runs (63 atoms, 4 k-points): 98 s (7 steps) and 1.7 min (8 steps) on 4 vCPUs (AMD EPYC 9R45).", "r²SCAN+rVV10 single point, 9 runs (63 atoms): from 65 s (4 k-points) to 5.3 min (3×3×3 k-mesh) on 4 vCPUs, summing to 24 min.", "r²SCAN+rVV10 single point, 2 runs (63 atoms): 38 s (4 k-points, spin-polarised) and 69 s (3×3×3 k-mesh) on 16 vCPUs (AMD EPYC).", "r²SCAN+rVV10 single point, 2 runs (4 atoms): 3 s (64 k-points) and 6 s (432 k-points) on 4 vCPUs.", "Together these used 2.8 vCPU-hours and 4 s of an H100.", "Its runs, timed or not, include those on the perfect crystal, but not any shared ones behind its element's energy."]}}